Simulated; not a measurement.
{"formula": "La2Rh3PdGe4", "space_group": "P-4m2", "property": "Bader charges", "method": {"name": "r²SCAN, with Bader's analysis of the density", "program": "our DFT code", "known_error": "In our tests on over 100 crystals, our DFT code's and VASP's mean charges of an element differed by 0.01 e in the median, and by about 0.3 e at most, in perchlorates, where our DFT code's match a calculation with all the electrons."}, "notes": ["Sites are numbered by element in the order of the structure's list, and are given only where an element's atoms differ by 0.05 e or more.", "A Bader charge is not an oxidation state: in a salt it's usually smaller, and in an alloy it also counts how the atoms share the space.", "Our own script averages the atoms' charges, and gives any maximum of the density on a bond between two like atoms of a non-metal or metalloid to those atoms.", "Electrons between the atoms, as in an electride, count as an atom's unless the density has a maximum there."], "values": {"mean_charges_e": {"La": 1.6, "Rh": -0.85, "Pd": -0.57, "Ge": -0.02}, "charges_of_unlike_sites_e": {"Rh1": -0.64, "Rh2": -0.96, "Ge1": 0.01, "Ge2": 0.01, "Ge3": -0.05}, "mean_basin_volumes_Å3": {"La": 20.9, "Rh": 20.2, "Pd": 19.3, "Ge": 16.7}}, "structure": {"cell": {"a": 4.337, "c": 10.018}, "sites": [["La", "2g", 0, 0.5, 0.2573], ["Rh", "1a", 0, 0, 0], ["Rh", "2g", 0, 0.5, 0.6241], ["Pd", "1b", 0.5, 0.5, 0], ["Ge", "1c", 0.5, 0.5, 0.5], ["Ge", "1d", 0, 0, 0.5], ["Ge", "2g", 0, 0.5, 0.8697]], "relaxed_in": "r²SCAN", "starting_structure": "a calculated one from the Alexandria database"}, "ground_state": {"method": "r²SCAN", "program": "our DFT code", "energy_above_hull_meV_per_atom": 35, "magnetic_order": "none"}, "run_times": {"this_property": ["Our DFT code, r²SCAN single point with Bader charges (10 atoms, 486 k-points): 47 s on 4 vCPUs (AMD EPYC)."]}}